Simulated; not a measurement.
{"formula": "LuBiO3", "space_group": "Pnma", "property": "point defect", "of": {"defect": "interstitial Lu"}, "method": {"name": "r²SCAN supercell at one k-point, searched from several starting structures in PBEsol, corrected for its size, and set against HSE06's band edges", "program": "VASP 6.6.1, with our DFT code for the band edges and the permittivity, and pydefect 0.10.1 for the correction"}, "notes": ["Charges from +3 to −1 were calculated, in a supercell of 80 atoms whose images lie 11.4 Å apart. There, at one mean-value k-point, away from Γ, VASP relaxed twelve defect structures with PBEsol, and then, with r²SCAN, the best at each charge that the defect held. A relaxation stops, often at its first step in the second functional, once it is predicted to gain under 4 meV more in the first or 8 meV in the second, and that gain is counted. One that runs out of steps may have up to 50 meV left. The size correction (after Kumagai and Oba) uses a static permittivity of 25 to 45 by axis.", "The band edges are HSE06's, by our DFT code, 4.0 eV apart. Aligned by the mean electrostatic potential, HSE06's valence-band top lies 0.46 eV below r²SCAN's, and its conduction-band bottom 0.17 eV above r²SCAN's, whose gap is 3.33 eV with the supercell's settings. These values leave out spin–orbit coupling, which narrows the ground state's gap by 0.46 eV. Unless it is said below, a deep level stays put while those edges move, so its depth changes by that edge's shift.", "Each charge's spin was chosen at a k-point that splits degenerate levels, and in PBEsol unless another came close there, so a higher one may be the true one. Only its likeliest places were calculated, so a lower one may have been missed. Only the nearest neighbours are listed, so longer bonds may be left out.", "The remaining notes are on the crystal's structure and ground state.", "With spin–orbit coupling a gap in r²SCAN is usually too narrow, so it needn't be nearer the real one than the gap without."], "caution": "Some of these results are doubtful; see the notes after them.", "values": {"stable_charges": null, "transition_levels": null, "formation_energy_with_fermi_level_at_valence_band_top_eV": null, "formation_energy_with_fermi_level_in_mid_gap_eV": null}, "structure": {"cell": {"a": 6.122, "b": 8.282, "c": 5.683}, "sites": [["Lu", "4a", 0, 0, 0], ["Bi", "4c", 0.0333, 0.25, 0.4878], ["O", "4c", 0.4538, 0.25, 0.639], ["O", "8d", 0.1828, 0.5635, 0.669]], "relaxed_in": "r²SCAN", "starting_structure": "a calculated one from the Open Quantum Materials Database"}, "ground_state": {"method": "r²SCAN", "program": "our DFT code", "energy_above_hull_meV_per_atom": 36, "magnetic_order": "none"}, "notes_on_the_results": {"notes": ["The defect's levels aren't settled, since at a charge of −1 the whole cell rearranged. Started from the same rearrangement, the perfect supercell gains nothing that matters in PBEsol, so the rearrangement is the defect's own, and reaches too far for this cell.", "The study goes on without counting those runs of the defect, so none of the numbers below is settled. As the Fermi level rises through the gap, the defect's charge goes from +3 to −1. (+3/−1) lies 2.47 eV above the valence-band top and 1.49 eV below the conduction-band bottom. It takes more than one electron at once (negative U), and there the charge +2 lies 0.06 eV higher, +1 lies 0.10 eV higher and 0 lies 0.14 eV higher.", "At a charge of +3, it has 5 O at 2.09 to 2.44 Å, and one Bi atom has moved 1.0 Å away from it. At a charge of −1, it has 6 O at 2.11 to 2.56 Å, and 3 O atoms have moved 0.7 to 0.8 Å off their sites.", "Formation energy, not settled: 6.03 eV with the Fermi level in mid-gap (0.09 eV at the valence-band top and 6.02 eV at the conduction-band bottom), under the conditions of growth that favour the defect most, with a chemical potential, counted from the element at 0 K, of −6.44 eV for Lu, in equilibrium with elemental Bi, solid Bi₂O₃ from the Materials Project and solid Lu₂O₃ from the Materials Project. Under the conditions that favour it least, it costs 1.56 eV more. These energies put the crystal 36 meV per atom above its competing phases of other formulas, so it is taken as level with them, which narrows the chemical potentials' range or fixes them.", "At a charge of −1 the defect can capture a hole from the valence-band top, which frees 2.33 eV. Its luminescence isn't settled, since its levels aren't, so these numbers are only for information. The atoms then move, by 4.9 amu^½ Å in mass-weighted distance, and give 0.61 eV to phonons, so the emission peaks at 1.72 eV. Of that relaxation, 0.26 eV is the correction for the cell's size, mostly for the ions' polarisation beyond it. The motion and its forces are only those within the cell. By the forces that set off that motion, the phonons' mean energy is 35 meV, and so the Huang–Rhys factor is 17. That makes the band 0.35 eV wide at half its height in the cold, and 0.45 eV at 300 K. The two states' parabolas cross 1.2 eV up, which is the classical barrier to capture without light. Any error in HSE06's gap passes into these energies. This capture is at the level (0/−1), 2.33 eV above the valence-band top and 1.63 eV below the conduction-band bottom. That isn't among the levels above, since the state at a charge of 0 misses being stable by 0.14 eV where it comes nearest. In that state, with one unpaired electron and 53% of the atoms' spin on one Bi, it has 6 O at 2.11 to 2.52 Å, and one Bi atom has moved 0.8 Å away from it.", "At a charge of −1 at least one starting structure didn't settle, or rearranged the whole cell, and is left out.", "These further numbers aren't settled. Another state at a charge of −1 isn't counted, since the whole cell rearranged. If it is counted, then by r²SCAN's own states, at +3, +2, +1, 0 and −1, (+3/−1) lies 1.58 eV below the conduction-band bottom.", "Another form of this crystal is 5 meV per atom lower, so this one may be unstable to a distortion that this supercell can't hold.", "The remaining notes are on the crystal's structure and ground state.", "Without spin–orbit coupling, a wide gap in r²SCAN of an oxide of Bi is typically within about 10% of the measured edge of absorption."], "on_the_method": {"known_error": "This sort of defect wasn't checked systematically, but donors' levels deeper than 0.1 eV were 0.4 eV from measured ones on average, and anion vacancies' 0.6 eV; formation energies were 0.5 eV off for Schottky and Frenkel pairs, nearly all in halides, and a like calculation of neutral oxygen vacancies was 0.8 eV off."}}, "run_times": {"this_property": ["Our DFT code, r²SCAN single point (20 atoms, 36 k-points): 10 s on 4 vCPUs (AMD EPYC).", "Our DFT code, HSE06 single point with band energies (20 atoms, 24 k-points, bands at 3 k-points): 95 s on 16 vCPUs (AMD EPYC).", "Our DFT code, r²SCAN single point with band energies (20 atoms, 64 k-points, bands at 4 k-points): 17 s on 4 vCPUs (AMD EPYC).", "Our DFT code, r²SCAN DFPT Γ-point phonons, permittivity and Born charges with their ground state (20 atoms, 36 k-points, further k-points of its own for the field's response): 74 s on 16 vCPUs (AMD EPYC).", "pydefect, finite-size charge corrections, 17 runs: 2 to 3 s each on 4 vCPUs, summing to 39 s.", "Its runs, timed or not, include those on the perfect crystal, and any on an element, but not those behind its hull of competing phases."]}}